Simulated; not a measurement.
{"formula": "TlBi2O4Br", "space_group": "P4/mmm", "property": "band gap", "method": {"name": "HSE06, without phonons or spin–orbit coupling, but for the values that name the coupling", "program": "dft", "known_error": "In our tests on ten halides of Tl or Pb, HSE06 without spin–orbit coupling missed the measured gap by 0.3 eV on average, either way."}, "notes": ["The change that spin–orbit coupling makes to the gap is from HSE06 made self-consistent with it."], "structure": {"cell": {"a": 3.88, "c": 9.307}, "sites": [["Tl", "1a", 0, 0, 0], ["Bi", "2h", 0.5, 0.5, 0.2678], ["Br", "1b", 0, 0, 0.5], ["O", "4i", 0, 0.5, 0.1498]], "relaxed_in": "r²SCAN", "starting_structure": "a calculated one, made by putting other elements into a structure from the Materials Project or the Crystallography Open Database and relaxing it with the learned potential PET-OMat"}, "values": {"band_gap_eV": 2.28, "gap_type": "indirect", "valence_top_at": "R", "conduction_bottom_at": "Γ", "least_direct_gap_eV": 3.04, "least_direct_gap_at": "Γ", "band_gap_with_spin_orbit_eV": 2.08, "least_direct_gap_with_spin_orbit_eV": 2.83}, "ground_state": {"method": "r²SCAN", "program": "dft", "energy_above_hull_meV_per_atom": 0, "band_gap_eV": 1.77, "band_gap_with_spin_orbit_eV": 1.59, "magnetic_order": "none"}, "run_times": {"this_property": ["HSE06 single point with band energies (8 atoms, 72 k-points, bands at 4 k-points): 11 s on 16 vCPUs (AMD EPYC).", "HSE06 single point (8 atoms, 36 k-points): 7 s on 16 vCPUs (AMD EPYC).", "HSE06+SOC single point (8 atoms, 36 k-points): 18 s on 16 vCPUs (AMD EPYC).", "Together these used 9.6 vCPU-minutes."]}}